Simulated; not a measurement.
{"formula": "Co2As2O7", "space_group": "C2/m", "property": "a calculation that gave no result", "of": {"calculation": "the dielectric response"}, "method": {"name": "the dielectric response, for the crystal as relaxed in r²SCAN+U (U = 2.3 eV on Co)", "program": "dft"}, "notes": ["Perturbation theory here doesn't take r²SCAN+U with spin. So this calculation moves atoms for the vibrations and the Born charges, and takes the electronic permittivity from HSE06, or failing that from PBEsol. It also repeats the whole in PBEsol, for comparison.", "The remaining notes are on the crystal's structure and ground state.", "A real form can lie above another if it is made at high pressure or temperature. DFT can also misrank two forms, as r²SCAN puts rutile above anatase, and hcp Co above bcc.", "In our tests on oxides, the gap in r²SCAN with a U missed measured ones by 0.5 eV on average, and was about as often too wide as too narrow.", "r²SCAN+U can choose the wrong magnetic order, or give one to a crystal that really has none."], "caution": "The crystal's structure or ground state is in some doubt; see the notes after the results.", "structure": {"cell": {"a": 6.603, "b": 8.509, "c": 4.791, "beta": 102.37}, "sites": [["Co", "4g", 0, 0.3079, 0], ["As", "4i", 0.235, 0, 0.4045], ["O", "2c", 0, 0, 0.5], ["O", "4i", 0.399, 0, 0.726], ["O", "8j", 0.2371, 0.1649, 0.2132]], "relaxed_in": "r²SCAN+U (U = 2.3 eV on Co)", "starting_structure": "a calculated one from the Materials Project"}, "ground_state": {"method": "r²SCAN+U", "program": "dft", "energy_above_hull_meV_per_atom": 22, "magnetic_order": "antiferromagnetic"}, "notes_on_the_results": {"notes": ["The electrons did not reach self-consistency.", "The remaining notes are on the crystal's structure and ground state.", "Another structure of this formula, a measured one (COD 2104872) in space group P-1, lies 8 meV per atom below the crystal."]}, "run_times": {"this_calculation": ["r²SCAN+U finite-difference Γ-point phonons with their ground state, with its SCF unconverged (22 atoms, 75 k-points, spin-polarised): 20 min on 16 vCPUs (AMD EPYC).", "r²SCAN+U single point with Berry-phase polarisation, 5 runs (22 atoms, 108 k-points, spin-polarised): 86 s to 8.4 min each on 16 vCPUs (AMD EPYC), summing to 20 min.", "r²SCAN+U single point with Berry-phase polarisation, with its SCF unconverged, 8 runs (22 atoms, 108 k-points, spin-polarised): 6.1 to 9.8 min each on 16 vCPUs (AMD EPYC), summing to 62 min.", "Together these used 27 vCPU-hours."]}}